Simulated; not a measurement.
{"series": "Au on Y's site in different crystals", "what_changes": "the host, in order of its band gap", "about": "These values are gathered from the members' own records, and the series may have further members that aren't given here. A pair of members is compared in the methods that have both. The methods disagree on it if two put it in opposite orders, each by more than any stated margin, and it's otherwise too close to tell if one is within that margin. Signs are counted likewise. A percentage is null where the mean size is within the margin. Agreement between methods doesn't show that they're right.", "quantities": [{"quantity": "the donor level, at which it stops being positive, in eV below the conduction-band bottom", "methods_and_checks": ["Each member is one guest atom in a supercell at one k-point, corrected for the cell's size, and usually by a larger cell in r²SCAN, which in narrow gaps has four. With VASP its structures were searched for in PBEsol and relaxed in r²SCAN, with rVV10 where that is named. The hybrids HSE06 and DD-RSH-CAM, in our DFT code, start mainly from those and from each other's, and r²SCAN's levels are set against HSE06's band edges, so the three aren't independent. Spin–orbit coupling is left out. Where an element has several sites, members may be on different ones. A value that isn't settled is left out, and the members' own records have further doubts. On 104 measured levels r²SCAN was 14% of the gap off on average, which passed our mark. It missed on 3d metals on a site and in Ge. On 105 measured levels HSE06 was 13% of the gap off on average, which passed our mark. It missed on 3d metals on a site, on interstitials and in Ge. On 98 measured levels DD-RSH-CAM was 16% of the gap off on average, which passed our mark. It missed on 3d metals on a site, on interstitials, in Ge, on single acceptors, on interstitial hydrogen and on 3d metals. The tests of the method as it's run here weren't blind: the calculation, and our rules for which values count, were refined after results on those cases had been seen, though nothing was fitted to them. In earlier blind tests against measurement, all three passed our mark on hydrogen and missed it on single donors, and r²SCAN passed it on 3d metals and missed it on single acceptors. A level in the gap is never negative, so the tally of signs says nothing here."], "members": [{"member": "YAl3N4 (Cm)", "note": "It is (+2/0) in HSE06 and DD-RSH-CAM.", "r²SCAN": 2.59, "HSE06": 2.61, "DD-RSH-CAM": 2.72}, {"member": "Y2O3 (Ia-3)", "note": "It rests on a trapped carrier's orbital in r²SCAN.", "r²SCAN": 4.23, "HSE06": 4.61, "DD-RSH-CAM": 4.88}, {"member": "Y3Al5O12 (Ia-3d)", "note": "It rests on a trapped carrier's orbital in r²SCAN. It has no larger supercell.", "r²SCAN": 4.73, "HSE06": 5.33, "DD-RSH-CAM": 6.04}, {"member": "YOF (R-3m)", "note": "None is counted, though there may be one, in r²SCAN. It isn't settled in HSE06 and DD-RSH-CAM. It has no larger supercell."}], "agreement": {"margin": 0.05, "all methods": {"on_each_member's_sign": {"agree": 3, "disagree": 0}, "on_each_pair's_order": {"agree": 3, "disagree": 0}}, "HSE06 against r²SCAN": {"on_each_member's_sign": {"agree": 3, "disagree": 0}, "on_each_pair's_order": {"agree": 3, "disagree": 0}, "mean_difference": 0.333, "mean_absolute_difference_as_percent_of_the_mean_size": 8.7, "mean_absolute_difference_in_changes_between_members_as_percent_of_their_mean_size": 27.1}, "DD-RSH-CAM against r²SCAN": {"on_each_member's_sign": {"agree": 3, "disagree": 0}, "on_each_pair's_order": {"agree": 3, "disagree": 0}, "mean_difference": 0.697, "mean_absolute_difference_as_percent_of_the_mean_size": 18.1, "mean_absolute_difference_in_changes_between_members_as_percent_of_their_mean_size": 55.1}}}, {"quantity": "the acceptor level, at which it turns negative, in eV above the valence-band top", "methods_and_checks": ["Each member is one guest atom in a supercell at one k-point, corrected for the cell's size, and usually by a larger cell in r²SCAN, which in narrow gaps has four. With VASP its structures were searched for in PBEsol and relaxed in r²SCAN, with rVV10 where that is named. The hybrids HSE06 and DD-RSH-CAM, in our DFT code, start mainly from those and from each other's, and r²SCAN's levels are set against HSE06's band edges, so the three aren't independent. Spin–orbit coupling is left out. Where an element has several sites, members may be on different ones. A value that isn't settled is left out, and the members' own records have further doubts. On 104 measured levels r²SCAN was 14% of the gap off on average, which passed our mark. It missed on 3d metals on a site and in Ge. On 105 measured levels HSE06 was 13% of the gap off on average, which passed our mark. It missed on 3d metals on a site, on interstitials and in Ge. On 98 measured levels DD-RSH-CAM was 16% of the gap off on average, which passed our mark. It missed on 3d metals on a site, on interstitials, in Ge, on single acceptors, on interstitial hydrogen and on 3d metals. The tests of the method as it's run here weren't blind: the calculation, and our rules for which values count, were refined after results on those cases had been seen, though nothing was fitted to them. In earlier blind tests against measurement, all three passed our mark on hydrogen and missed it on single donors, and r²SCAN passed it on 3d metals and missed it on single acceptors. A level in the gap is never negative, so the tally of signs says nothing here."], "members": [{"member": "YAl3N4 (Cm)", "r²SCAN": 1.75, "HSE06": 1.57, "DD-RSH-CAM": 2.06}, {"member": "Y2O3 (Ia-3)", "note": "It is (0/−2) in each method.", "r²SCAN": 2.79, "HSE06": 2.76, "DD-RSH-CAM": 3.67}, {"member": "Y3Al5O12 (Ia-3d)", "note": "It has no larger supercell.", "r²SCAN": 2.62, "HSE06": 2.53, "DD-RSH-CAM": 3.36}, {"member": "YOF (R-3m)", "note": "It has no larger supercell.", "r²SCAN": 2.84, "HSE06": 2.89, "DD-RSH-CAM": 3.88}], "agreement": {"margin": 0.05, "all methods": {"on_each_member's_sign": {"agree": 4, "disagree": 0}, "on_each_pair's_order": {"agree": 5, "disagree": 0, "too_close_to_tell": 1}}, "HSE06 against r²SCAN": {"on_each_member's_sign": {"agree": 4, "disagree": 0}, "on_each_pair's_order": {"agree": 5, "disagree": 0, "too_close_to_tell": 1}, "mean_difference": -0.0625, "mean_absolute_difference_as_percent_of_the_mean_size": 3.5, "mean_absolute_difference_in_changes_between_members_as_percent_of_their_mean_size": 21.8}, "DD-RSH-CAM against r²SCAN": {"on_each_member's_sign": {"agree": 4, "disagree": 0}, "on_each_pair's_order": {"agree": 5, "disagree": 0, "too_close_to_tell": 1}, "mean_difference": 0.742, "mean_absolute_difference_as_percent_of_the_mean_size": 29.7, "mean_absolute_difference_in_changes_between_members_as_percent_of_their_mean_size": 67.7}}}, {"quantity": "formation energy from the elements at 0 K, with the Fermi level in mid-gap, in eV", "methods_and_checks": ["The guest comes from its element at 0 K, and any atom that it replaces returns to its own, so no compound limits their chemical potentials. The Fermi level is in the middle of HSE06's gap, and each method has its own lowest charge there. The elements have r²SCAN's structures and magnetic orders in each method, but for weak moments and moves worth under 0.05 eV, and any change that r²SCAN found in a larger supercell is added in each. Unless it's noted otherwise, the r²SCAN and rev-vdW-DF2 values are VASP's, shifted by our DFT code's difference from it on single points in r²SCAN. The HSE06 value comes from the same code and supercells as its levels, with no dispersion forces. The rev-vdW-DF2 value comes from single points in VASP on r²SCAN's structures and spins, at each charge within 0.5 eV of the lowest in r²SCAN. HSE06's and rev-vdW-DF2's formation energies haven't been checked against measurements."], "members": [{"member": "YAl3N4 (Cm)", "note": "HSE06's value rests on elemental Y, and a hybrid is poorly suited to a metal with partly filled d bands.", "r²SCAN": 6.21, "HSE06": 6.32, "rev-vdW-DF2": 5.85}, {"member": "Y2O3 (Ia-3)", "note": "HSE06's value rests on elemental Y, and a hybrid is poorly suited to a metal with partly filled d bands.", "r²SCAN": 10.29, "HSE06": 10.3, "rev-vdW-DF2": 9.77}, {"member": "Y3Al5O12 (Ia-3d)", "note": "HSE06's value rests on elemental Y, and a hybrid is poorly suited to a metal with partly filled d bands. It has no larger supercell.", "r²SCAN": 11.25, "HSE06": 11.3, "rev-vdW-DF2": 10.92}, {"member": "YOF (R-3m)", "note": "It has no larger supercell.", "r²SCAN": 10.87, "rev-vdW-DF2": 10.38}], "agreement": {"margin": 0.1, "all methods": {"on_each_member's_sign": {"agree": 4, "disagree": 0}, "on_each_pair's_order": {"agree": 6, "disagree": 0}}, "rev-vdW-DF2 against r²SCAN": {"on_each_member's_sign": {"agree": 4, "disagree": 0}, "on_each_pair's_order": {"agree": 6, "disagree": 0}, "mean_difference": -0.425, "mean_absolute_difference_as_percent_of_the_mean_size": 4.4, "mean_absolute_difference_in_changes_between_members_as_percent_of_their_mean_size": 4.5}, "HSE06 against r²SCAN": {"on_each_member's_sign": {"agree": 3, "disagree": 0}, "on_each_pair's_order": {"agree": 3, "disagree": 0}, "mean_difference": 0.0567, "mean_absolute_difference_as_percent_of_the_mean_size": 0.6, "mean_absolute_difference_in_changes_between_members_as_percent_of_their_mean_size": 2.0}}}]}